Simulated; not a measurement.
{"step": "Si2Cl6* → 2 SiCl3*", "covered_by": "N(CH3)2*, 4 in the cell, or 2.6 a nm²", "face": "TaSi₂(10-12)", "about": "Part of a network of reactions for the thermal atomic layer deposition of TaSi2 on itself. The slab was cut from the crystal at rev-vdW-DF2's lattice (a = 4.800, c = 6.586 Å), and is 7.6 Å thick, with its lowest 52% of atoms held and Si outermost. In rev-vdW-DF2 it had the lowest surface energy of 24 endings of 6 low-index faces that aren't polar, each in its smallest cell, at chemical potentials midway between those of the film's equilibria with its two neighbouring solids. In rev-vdW-DF2's tests of this slab with Cl, CO and an adatom, a finer k-mesh than the energies' moved an energy of adsorption by up to 0.009 eV (0.6%), a wider cell (where the site was the same) by 0.01 eV (0.7%), and more held layers by 0.06 eV (3.8%), where the percentages are of those energies' mean size.", "method": "Plane-wave PAW DFT in our DFT code. rev-vdW-DF2 made the structures and vibrations, from starts that learned potentials proposed, and r²SCAN+rVV10, optB88-vdW and RPBE are single points on those structures. optB88-vdW is close kin to rev-vdW-DF2, so their agreement shows little. RPBE has no dispersion, so it binds large fragments too weakly, to the slab and to each other. A star marks what is adsorbed. Energies are electronic, with no zero-point energy unless they say so. PET-MAD ran with D3 dispersion. The slab is Ta27Si60, with its lowest 45 atoms held, in a cell of 1.53 nm² by 27.5 Å, with a dipole correction. Its k-mesh is 2×2 shifted for structures and 3×3 shifted for energies, which are extrapolated from a Gaussian smearing of 0.2 eV. Each energy had a search for lower electronic states. rev-vdW-DF2's also tested for a magnet, and the other methods have spin only where it found one. In a bond or a structure the slab's atoms are marked (s) and the layer's (l), and z is from the slab's highest atom under the layer alone. Atoms count as bonded within 1.22 times the sum of their covalent radii plus 0.1 Å, and hollows of different stacking aren't told apart. Wavenumbers are with the slab held still, so by the reduced mass the stretch of a bond to one of its atoms is too low, by up to about half where that atom is much the lighter. The layer is held still too, so the stretch of a heavy atom's bond to one of its light atoms can be several times too low. The layer's copies are spectators, and whatever the equation names is added to them. Every structure has that same count, which stay whole on the slab but are arranged anew, and its energy is taken against the layer alone, as its own search arranged it, which needn't be the lowest way. What is added can squeeze the spectators into the rest of a small cell, which can cost more than on a wide face at this coverage. Only a metal atom that is added, bare or in a complex, may bond to spectators, and not if one of its ligands is their like. Any other bond to one counts as another species, and so as another step. Whether such a layer would form, or last at a process's temperature, isn't tested here. Each reactant and product is at its lowest found, in a cell of its own with the whole layer. But Si2Cl6* was sought by landing the free molecule, so a lower form may lie behind a barrier. A path may pass through such a form, and the values still count from the given one.", "the_layer_alone_in_rev-vdW-DF2": {"copies_by_their_bonds": {"N to 1 Si and 1 Ta": 3, "N to 1 Si": 1}}, "search": "The learned potential PET-MAD began 36 scans and 80 guesses with the bonds half made, and refined the lowest. DFT tried 2 of its lowest paths, and a lower one may exist. Moves between sites, of the spectators too, are taken to be faster than the step.", "known_errors": ["Against 15 barriers of small molecules on Ru, Rh, Ir and NiAl, derived from measurements (three are those of functionals that match molecular beams, one of them RPBE), the mean absolute error was 0.41 eV (46% of the mean size) in rev-vdW-DF2, 0.50 (55%) in r²SCAN+rVV10, 0.35 (39%) in optB88-vdW and 0.16 (18%) in RPBE. On average rev-vdW-DF2 put the 7 from the gas 0.56 eV (77%) too low, the 5 splittings on the surface 0.29 eV (31%) too low and the 3 recombinations 0.28 eV (22%) too high. In rev-vdW-DF2, 29 differences between them of over 0.2 eV (0.87 on average) were 58% off, and 86% had the right sign. So rev-vdW-DF2 missed our pass mark (0.2 eV and 25%, with differences under 50% off and 85% right in sign). RPBE met it. Trends between faces are barely tested. No measured case had a halogen, a precursor or a large ligand, or was on Mo or a silicide.", "That check is of clean faces. Among spectators only two values were checked, water's binding among O on Ru and CO's barrier to burning among O on Rh (with 0.44 of a layer, against the measured 0.5), and the mean absolute error was 0.18 eV (20% of the mean size) in rev-vdW-DF2, 0.33 (37%) in r²SCAN+rVV10, 0.18 (21%) in optB88-vdW and 0.27 (30%) in RPBE. These are too few for a pass.", "A lower arrangement may exist. A fragment that is no step's reactant has seldom had such a start.", "Of 161 random states and tops on covered faces, a search twice as long from another seed found one lower by over 0.1 eV for 29 (18%), by 1.12 eV at most, and only a higher one for 25. It found one for 1 of the 2 that had none.", "In 14 random cases with no spin in the narrower cells, VASP's r²SCAN+rVV10 gave the saddles' heights over their two ends within 0.008 eV of this program's on average (1.0% of their mean size), and 0.04 eV at worst."], "outcome": "On the lowest proposed path DFT couldn't converge this step's saddle, so the barrier is only an estimate, which may be too high or too low. The top is no stationary point: DFT relaxed it with its reacting coordinates held where PET-MAD's path was highest, and with springs on any other bond within the adsorbate that was about to part. ", "top_above_the_reactants_eV": {"clean": {"rev-vdW-DF2": 0.61, "r²SCAN+rVV10": 0.92, "optB88-vdW": 0.66, "RPBE": 1.25}}, "top_above_the_free_molecule_eV": {"clean": {"rev-vdW-DF2": 0.09, "r²SCAN+rVV10": 0.37, "optB88-vdW": -0.01, "RPBE": 1.67}}, "in_rev-vdW-DF2": {"apart": {"Si2Cl6*": "it lies clear of the slab"}, "at_the_top": {"bonds_to_the_slab_Å": {"Si5–Si(s)": [2.44]}, "own_bonds_Å": {"Cl1–Si2": 2.08, "Si2–Cl3": 2.1, "Si2–Cl4": 2.11, "Si5–Cl6": 2.26, "Si5–Cl7": 2.31, "Si5–Cl8": 2.1}, "bader_charge_e": -0.95, "bader_charges_e": {"Cl1": -0.72, "Si2": 1.88, "Cl3": -0.73, "Cl4": -0.73, "Si5": 1.46, "Cl6": -0.7, "Cl7": -0.68, "Cl8": -0.73}, "work_function_eV": {"the_layer_alone": 3.56, "with_it": 5.35}, "wavenumbers_cm-1": "57i 23 27 41 47 52 63 74 77 88 109 111 155 161 165 207 214 224 260 310 411 481 492 522", "to_the_nearest_spectators_Å": ["Cl6–H(l) 2.58", "Cl7–H(l) 2.79", "Si2–H(l) 2.85"], "structure_Å": "Cl1 0.00 0.00 6.54; Si2 -1.26 0.29 4.91; Cl3 -3.01 -0.79 5.32; Cl4 -1.84 2.31 5.00; Si5 0.17 -0.65 2.09; Cl6 1.57 1.11 2.33; Cl7 -1.38 -2.36 2.15; Cl8 1.72 -2.00 2.54; Si(s) -0.66 0.16 -0.06; H(l) 0.01 2.92 1.34; H(l) -1.46 -5.04 1.42; H(l) -2.53 0.50 2.36"}}, "notes": ["In RPBE the reactant lies above the free molecule at this structure, so barriers and rates from that state mean little there."], "run_times": ["a search for a fragment's layers with the learned potential PET-MAD (195 atoms): 5,855 s on 16 vCPUs (Intel Xeon).", "anneals by molecular dynamics, and relaxations with a learned potential, and not DFT (123 atoms): 98 s on one shared H100.", "relaxations with a learned potential, and not DFT (123 atoms): 2 s on one shared H100.", "rev-vdW-DF2 relaxation of a slab in our DFT code, 5 runs (123 atoms): 290 to 422 s each on 16 vCPUs (AMD EPYC, Intel Xeon).", "rev-vdW-DF2 single point on a slab in our DFT code, with a search for lower electronic states, 4 runs (123 to 131 atoms): 90 to 758 s each on 16 vCPUs (AMD EPYC, Intel Xeon).", "a search for a fragment's poses with the learned potential PET-MAD (95 atoms): 950 s on 16 vCPUs (AMD EPYC).", "a search for a step's saddles with the learned potential PET-MAD, 2 runs (95 to 131 atoms): 3,819 to 5,017 s each on 16 vCPUs (AMD EPYC).", "a search for a fragment's poses among spectators with the learned potential PET-MAD (131 atoms): 951 s on 16 vCPUs (AMD EPYC).", "rev-vdW-DF2 search for a saddle and its ends in our DFT code, with the learned potential PET-MAD choosing the steps (131 atoms): 22,665 s on 16 vCPUs (Intel Xeon).", "r²SCAN+rVV10 single point on a slab in our DFT code, with a search for lower electronic states, 2 runs (123 to 131 atoms): 410 to 512 s each on 16 vCPUs (Intel Xeon).", "optB88-vdW single point on a slab in our DFT code, with a search for lower electronic states, 2 runs (123 to 131 atoms): 86 to 183 s each on 16 vCPUs (AMD EPYC, Intel Xeon).", "RPBE single point on a slab in our DFT code, with a search for lower electronic states, 2 runs (123 to 131 atoms): 180 to 270 s each on 16 vCPUs (Intel Xeon).", "rev-vdW-DF2 force constants of an adsorbate by finite differences in our DFT code, 2 runs (131 atoms): 989 to 998 s each on 16 vCPUs (Intel Xeon)."]}